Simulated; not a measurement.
{"formula": "Na3Mn2PaTe6", "space_group": "C2/m", "property": "refractive index and optical absorption", "method": {"name": "r²SCAN+rVV10 by independent particles, moved to HSE06's gap, without excitons, local fields, phonons or spin–orbit coupling", "program": "dft", "known_error": "We have no test on magnets, and in our tests on 54 other crystals with direct gaps over 1.2 eV, it missed the refractive index measured below the gap by 3% on average."}, "notes": ["In a magnet one shift for all transitions is crude, and those within an ion's own shell, which colour many such crystals, are missing. With Pa, spin–orbit coupling could lower the edge by anything from almost nothing to about 1.2 eV, and no value from this spectrum is corrected for that. If p, d or f levels of Pa and Te form a band edge, spin–orbit coupling mixes them, which can brighten a weak or forbidden transition, though not one that parity forbids. r²SCAN+rVV10 misplaces the f levels of Pa, so the transitions from or to them are unreliable.", "Spin–orbit coupling, which is left out, may change the gap and this spectrum.", "The onsets share the error of HSE06's gap. In our tests on eight chalcogenides of divalent manganese, HSE06 missed the measured gap by 0.3 eV on average, and was about 1 eV too narrow in the one oxide.", "Coordinates of k are in the reciprocal axes of the conventional cell.", "The remaining notes are on the crystal's structure and ground state.", "Few compounds of Pa have been made, so a missing competing phase is likelier than usual.", "Without a U, the gap in r²SCAN+rVV10 of a compound with moments on an open d shell can be several times too narrow.", "With spin–orbit coupling a gap in r²SCAN+rVV10 is usually too narrow, so it needn't be nearer the real one than the gap without.", "r²SCAN+rVV10 can choose the wrong magnetic order, or give one to a crystal that really has none."], "values": {"refractive_index_at_long_wavelengths": 2.8, "electronic_permittivity": 7.85, "refractive_index_at_589_nm": 4.01, "refractive_index_at_589_nm_by_polarisation": {"perpendicular to the ab plane": 3.05, "along b": 4.25, "along a": 4.58}, "birefringence_at_long_wavelengths": 0.329, "birefringence_at_589_nm": 1.534, "abbe_number": null, "onset_of_direct_absorption_at_1_per_μm_eV": 1.98, "onset_above_band_gap_eV": 0.25, "onset_of_direct_absorption_at_10_per_μm_eV": 2.11, "direct_absorption_at_589_nm_per_μm": 8.5, "efficiency_of_an_ideal_solar_cell_0.5_μm_thick_by_direct_absorption_percent": 20.8}, "structure": {"cell": {"a": 7.346, "b": 12.708, "c": 7.816, "beta": 108.27}, "sites": [["Na", "2a", 0, 0, 0], ["Na", "4g", 0, 0.337, 0], ["Mn", "4h", 0, 0.1674, 0.5], ["Pa", "2d", 0, 0.5, 0.5], ["Te", "4i", 0.2329, 0, 0.7231], ["Te", "8j", 0.2452, 0.3295, 0.7253]], "relaxed_in": "r²SCAN+rVV10", "starting_structure": "a calculated one from the Alexandria database"}, "ground_state": {"method": "r²SCAN+rVV10", "program": "dft", "energy_above_hull_meV_per_atom": 8, "magnetic_order": "antiferromagnetic"}, "notes_on_the_results": {"notes": ["Every transition is moved up by 0.87 eV, which makes the least direct gap 1.81 eV, as in HSE06. The band gap in HSE06 is 1.73 eV, and without phonons nothing is absorbed between the two.", "The transition across r²SCAN+rVV10's least direct gap, at the zone-boundary point k = (0, 1, 0), is forbidden or nearly so: its Kane energy 2|p|²/m is under 0.01 eV. The first transition at that point whose mean Kane energy is 1 eV or more lies 2.01 eV higher.", "The polarisations' onsets lie close together: their spread, from where one reaches 1 per μm to where all do, is 0.06 eV.", "Up to 9 eV, the mean ε₂, smoothed by 0.1 eV, has peaks of 7.9 at 2.3 eV, 8.9 at 4.0 eV and 8.8 at 5.9 eV.", "Light of 589 nm lies above the direct gap, so the index there is the real part of a complex one, which we haven't tested and which can change fast with the wavelength. The mean index doesn't rise from 656 nm to 486, where it is 3.37 and 2.59, so it has no Abbe number.", "Sunlight (AM1.5G) offers 21.6 mA/cm² above the band gap of 1.73 eV, of which a film 500 nm thick on a mirror, with no reflection at its front, absorbs 15.9 by direct transitions. With only the radiative loss of a perfect absorber with that gap, a film's efficiency would be 20.8%."]}, "run_times": {"this_property": ["HSE06 single point with band energies (12 atoms, 3×3×3 k-mesh, bands at 8 k-points, spin-polarised): 7.0 min on 16 vCPUs (Intel Xeon).", "r²SCAN+rVV10 single point with independent-particle optics, 2 runs (12 atoms, 5×5×5 k-mesh, spin-polarised): 2.0 min (1 k-point for the optics, 42 empty bands) and 13 min (84 empty bands, k·p interpolation between the k-points) on 16 vCPUs (Intel Xeon).", "Together these used 5.8 vCPU-hours."]}}